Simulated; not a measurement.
{"formula": "AgZn2PuO6", "space_group": "P1", "property": "electric field gradients and quadrupole couplings", "method": {"name": "r²SCAN+U (U = 1 eV on Pu)", "program": "dft", "known_error": "In our tests on 74 crystals, none a known magnet or with a U, 83 quadrupole couplings lay typically 10% from the measured ones, but small ones can be far off, and in four salts with nearly degenerate d orbitals Fe's Mössbauer splittings were mostly 1.6 to 3 times too large."}, "notes": ["The gradients are for atoms at rest. Vzz is the tensor's principal value of largest size. A coupling is the size of eQVzz/h, for the isotope's tabulated quadrupole moment Q (Stone, IAEA, INDC(NDS)-0833, 2021). A site's number counts its element's sites in the structure's order.", "Spin–orbit coupling is left out, which can move the gradients at and beside Pu. In our tests it moved some heavy elements' by next to nothing, and Bi's in Bi₂Se₃ by over half.", "The gradients are those of the magnetic state, whose order, uneven filling of the orbitals or slight distortion can give a site a gradient or an asymmetry that the structure's symmetry forbids. Where it makes a site's atoms differ, the largest is given. An NQR line leaves out the hyperfine field of that order, which would split it.", "The remaining notes are on the crystal's structure and ground state.", "r²SCAN+U can choose the wrong magnetic order, or give one to a crystal that really has none."], "caution": "Some of these results are doubtful; see the notes after them.", "values": {"sites": {"Ag": {"Vzz_1e21_V_per_m2": 3.21, "asymmetry": 0.57}, "Zn1": {"Vzz_1e21_V_per_m2": -4.93, "asymmetry": 0.42, "Vzz_axis": "towards a neighbouring O", "isotope": "67Zn", "quadrupole_coupling_size_MHz": 14.6, "highest_NQR_line_MHz": 4.23}, "Zn2": {"Vzz_1e21_V_per_m2": 5.67, "asymmetry": 0.85, "Vzz_axis": "at 66° to its shortest bond (to O)", "isotope": "67Zn", "quadrupole_coupling_size_MHz": 16.7, "highest_NQR_line_MHz": 4.53}, "Pu": {"Vzz_1e21_V_per_m2": null}, "O1": {"Vzz_1e21_V_per_m2": 3.8, "asymmetry": 0.99, "isotope": "17O", "quadrupole_coupling_size_MHz": 2.35, "highest_NQR_line_MHz": 0.623}, "O2": {"Vzz_1e21_V_per_m2": 4.25, "asymmetry": 0.8, "isotope": "17O", "quadrupole_coupling_size_MHz": 2.63, "highest_NQR_line_MHz": 0.72}, "O3": {"Vzz_1e21_V_per_m2": -5.12, "asymmetry": 0.88, "isotope": "17O", "quadrupole_coupling_size_MHz": 3.17, "highest_NQR_line_MHz": 0.855}, "O4": {"Vzz_1e21_V_per_m2": -4.08, "asymmetry": 0.76, "isotope": "17O", "quadrupole_coupling_size_MHz": 2.53, "highest_NQR_line_MHz": 0.696}, "O5": {"Vzz_1e21_V_per_m2": 5.53, "asymmetry": 0.52, "isotope": "17O", "quadrupole_coupling_size_MHz": 3.43, "highest_NQR_line_MHz": 0.98}, "O6": {"Vzz_1e21_V_per_m2": -5.44, "asymmetry": 0.6, "isotope": "17O", "quadrupole_coupling_size_MHz": 3.36, "highest_NQR_line_MHz": 0.951}}}, "structure": {"cell": {"a": 5.221, "b": 5.545, "c": 5.573, "alpha": 72.35, "beta": 64.96, "gamma": 66.07}, "sites": [["Ag", "1a", 0, 0, 0], ["Zn", "1a", 0.2519, 0.1152, 0.3952], ["Zn", "1a", 0.6801, 0.8173, 0.8142], ["Pu", "1a", 0.5068, 0.4945, 0.4826], ["O", "1a", 0.0975, 0.7945, 0.6854], ["O", "1a", 0.3315, 0.4873, 0.2605], ["O", "1a", 0.3787, 0.1206, 0.7034], ["O", "1a", 0.612, 0.857, 0.1859], ["O", "1a", 0.6876, 0.5015, 0.7055], ["O", "1a", 0.9169, 0.2311, 0.2743]], "relaxed_in": "r²SCAN+U (U = 1 eV on Pu)", "starting_structure": "a calculated one from the Alexandria database"}, "ground_state": {"method": "r²SCAN+U", "program": "dft", "energy_above_hull_meV_per_atom": 137, "magnetic_order": "antiferromagnetic"}, "notes_on_the_results": {"notes": ["In 10²¹ V/m², Vzz comes out as +77.9 (asymmetry 0.43) at Pu. That isn't given as a value, since the f shell may be partly filled, and this calculation can't be relied on for which of its orbitals are filled.", "Where the asymmetry is near 1, Vzz's sign and axis say little.", "The remaining notes are on the crystal's structure and ground state.", "The ground state's moments on plutonium are the spins alone, without the orbital moments that spin–orbit coupling brings. The real moments on plutonium, and their order, may be quite different, or they may vanish.", "The electrons with a U may settle in several states, and this is the lowest that a search found in this cell.", "The crystal has moments on Ag, which has no U, and in our tests on such compounds the gap in r²SCAN+U was typically a third of HSE06's."]}, "run_times": {"this_property": ["r²SCAN+U single point with electric field gradients (20 atoms, 196 k-points, spin-polarised): 3.9 min on 16 vCPUs (Intel Xeon)."]}}